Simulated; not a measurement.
{"formula": "BaPt2BiSb", "space_group": "P2_1/m", "property": "optical response and colour of a metal", "method": {"name": "r²SCAN+rVV10", "program": "dft", "known_error": "In our tests on 21 metals, its reflectance near 633 nm missed the measured one by 4 percentage points in the median, but by 19 to 28 in copper, TiN and AuAl₂, and in an earlier test by 38 in VN."}, "notes": ["The spectrum is that of independent particles, without local fields or spin–orbit coupling. The free electrons' damping isn't calculated, but taken as 0.1 eV. The transitions between bands are smeared by 0.1 eV, and their lifetimes, which would smooth peaks and dips, are left out.", "A reflectance is a flat surface's at normal incidence, and the colour is that of its mirror reflection in daylight. They and ε are means over polarisations. The film is free-standing and has that mean ε, and the sunlight is AM1.5G. The sphere is far smaller than the wavelength, and a value for a range is a mean over photon energy.", "The lowest plasmon is taken as the first energy at which ε₁ rises through zero with an ε₂ under 2, or under 5 if that zero is sharp. The strongest peak of energy loss can lie far higher. Over 8 eV ε₁ often grazes zero, so the plasmon can be many eV wide, and another zero could have counted. Its energy hasn't been tested against measurement."], "values": {"unscreened_plasma_energy_of_free_electrons_eV": 4.01, "least_unscreened_plasma_energy_over_polarisations_eV": 2.44, "polarisation_of_plasmon_and_onset": "in the direction in which the crystal conducts best", "lowest_plasmon_eV": 11.83, "interband_onset_eV": null, "reflectance_percent": {"450 nm": 39, "550 nm": 44, "633 nm": 48, "650 nm": 49}, "permittivity_at_633_nm": {"ε1": -0.97, "ε2": 12}, "interband_ε2": {"0.5 eV": 52, "0.75 eV": 33, "1 eV": 25, "1.25 eV": 21, "1.5 eV": 16, "2 eV": 12, "3 eV": 9.7, "5 eV": 8.2}, "plasmonic_quality_−ε1/ε2_at_633_nm": 0.08, "colour_CIELAB": {"L*": 72, "a*": 1, "b*": 6, "C*": 6}, "sunlight_absorbed_by_an_opaque_piece_percent": 45, "daylight_through_a_10_nm_film_percent": 37, "width_of_hyperbolic_range_eV": 0.0, "absorption_of_a_small_sphere_in_water_um2_per_um3": {"400 to 700 nm": 21, "700 to 1350 nm": 7.3}, "mean_interband_ε2_from_800_to_2500_nm": 28}, "structure": {"cell": {"a": 4.955, "b": 4.802, "c": 10.543, "beta": 92.17}, "sites": [["Ba", "2e", 0.2363, 0.25, 0.2487], ["Pt", "2e", 0.2568, 0.25, 0.6088], ["Pt", "2e", 0.8218, 0.25, 0.0025], ["Bi", "2e", 0.3039, 0.25, 0.8781], ["Sb", "2e", 0.7494, 0.25, 0.5034]], "relaxed_in": "r²SCAN+rVV10", "starting_structure": "a calculated one from the Open Quantum Materials Database"}, "ground_state": {"method": "r²SCAN+rVV10", "program": "dft", "energy_above_hull_meV_per_atom": 21, "magnetic_order": "none"}, "notes_on_the_results": {"notes": ["The free electrons' plasma energy is 4.01 eV (4.7 along b, 4.5 perpendicular to the bc plane and 2.4 along c). The plasmon is given for light polarised in the direction in which the crystal conducts best. That polarisation's ε₁ first rises through zero at 2.63 eV, but with an ε₂ of 9.2 that is too damped to count as a plasmon. The lowest zero that is sharp, or has little loss, is the plasmon at 11.83 eV.", "For light polarised in the direction in which the crystal conducts best, the ε₂ of the transitions between bands is already over 1 at 0.3 eV, the lowest energy that is looked at, so no onset is given. A clear window, in which it stays under 1 just above the plasmon, is looked for only where the plasmon lies under 5 eV.", "At 633 nm, by axis, ε is −2.5 + 9.8i at 35° from a, −2.0 + 12i along b and 1.6 + 14i at 37° from c. Depending on the polarisation, the reflectance runs from 46 to 49%, a contrast of 4 points by the unrounded values.", "The absorption of a small sphere of it in water has no strong, clear peak between 0.5 and 5 eV, but rises to 51 μm² per μm³ by 5 eV. The sphere's plasmon needs ε₁ near −3.5 and a small ε₂.", "From 1.72 eV to 3.69 eV, ε₁ is negative for one polarisation and positive for another, and that is the widest of several such stretches. But to count as hyperbolic it has to be larger in size than ε₂ in both, and no such range is 0.05 eV wide. Within that stretch it comes nearest at 2.32 eV, where ε is −3.7 + 12i at 22° from a and 2.6 + 7.7i at 19° from c.", "The remaining notes are on the crystal's structure and ground state.", "The crystal lies 21 meV per atom above another structure of this formula, one from OQMD in space group P2_1/m too but with its atoms arranged differently."]}, "run_times": {"this_property": ["r²SCAN+rVV10 single point with independent-particle optics (10 atoms, 252 k-points, 126-point k-mesh for the optics, 178 bands, k·p interpolation between the k-points): 82 s on 16 vCPUs (Intel Xeon)."]}}